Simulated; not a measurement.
{"formula": "CaNiGe3", "space_group": "I4mm", "property": "relaxed structure and formation energy", "method": {"name": "r²SCAN", "program": "dft", "known_error": "On alloys and other crystals with few anions or none in our tests, it missed measured formation enthalpies by 0.05 eV per atom and volumes by 1.5% on average. Its competing phases and elements may have used any of our builds. Put on one zero, their energies agreed within 0.13 meV per atom in nine of ten, but about one magnetic run in fifty ended in another state."}, "notes": ["A learned potential took the relaxation's first steps, and DFT finished it. No distortion of lower symmetry was looked for, except any that an order of spins or orbitals brings, so the crystal may be unstable against one.", "The hull is built from a list of measured and predicted phases of these elements, in the same method. Most of those were relaxed by a learned potential and then loosely by DFT, which in a few left the potential's cell as it was.", "In our tests the cohesive energies of 22 transition metals missed by 0.4 eV per atom on average, and a compound carries its elements' errors in proportion.", "The states at the Fermi level are averaged over about 0.1 eV.", "A label such as Ge1 counts that element's sites, in the structure's order.", "The formation energy is relative to fcc Ca, ferromagnetic fcc Ni and diamond Ge.", "Our list of phases has no other structure of this formula, so none was compared."], "structure": {"cell": {"a": 4.273, "c": 9.882}, "sites": [["Ca", "2a", 0, 0, 0], ["Ni", "2a", 0, 0, 0.348], ["Ge", "2a", 0, 0, 0.5806], ["Ge", "4b", 0, 0.5, 0.2466]], "relaxed_in": "r²SCAN", "before_relaxation": {"source": "a calculated one from the Alexandria database", "space_group": "I4mm", "cell": {"a": 4.312, "c": 10.017}, "sites": [["Ca", "2a", 0, 0, 0], ["Ni", "2a", 0, 0, 0.3506], ["Ge", "2a", 0, 0, 0.5826], ["Ge", "4b", 0, 0.5, 0.2481]]}}, "values": {"formation_energy_eV_per_atom": -0.44, "energy_above_hull_meV_per_atom": 15, "cohesive_energy_eV_per_atom": 4.12, "band_gap_eV": 0.0, "states_at_fermi_level_per_eV_per_atom": 0.31, "unenhanced_sommerfeld_coefficient_mJ_per_K2_per_mol_of_atoms": 0.73, "density_g_per_cm3": 5.83, "volume_Å3_per_atom": 18.05, "magnetic_order": "none", "dimensions_of_bonding": 3, "is_polar": true, "nearest_neighbours_Å": {"Ni–Ge": 2.3, "Ca–Ge": 3.12}, "neighbours": {"Ca": "12 Ge (4 at 3.12, 4 at 3.24 and 4 at 3.29 Å) and 5 Ni (4 at 3.37 and 1 at 3.44 Å)", "Ni": "5 Ge (1 at 2.30 and 4 at 2.36 Å) and 5 Ca (4 at 3.37 and 1 at 3.44 Å)", "Ge1": "1 Ni at 2.30 Å, 4 Ge at 2.69 Å and 4 Ca at 3.12 Å", "Ge2": "2 Ni at 2.36 Å (130° apart), 2 Ge at 2.69 Å and 4 Ca (2 at 3.24 and 2 at 3.29 Å) [4 more Ge at 3.02 Å]"}, "lowest_mixture_of_other_formulas": [{"formula": "CaNiGe2", "space_group": "Cmcm", "share_of_atoms": 0.8, "formation_energy_eV_per_atom": -0.57, "structure_is_from": "the Materials Project"}, {"formula": "Ge", "share_of_atoms": 0.2}], "energy_above_that_mixture_meV_per_atom": 15}, "notes_on_the_results": {"notes": ["The relaxed crystal is itself among the listed phases, one from Alexandria.", "No lower state came from starting with parallel or opposed spins."]}, "run_times": {"relaxation_and_ground_state": ["The learned potential PET-OMat, first guess at the structure, which DFT may not use (5 atoms): 10 s on 4 vCPUs (AMD EPYC).", "r²SCAN single point, 11 runs: from 6 s (5 atoms, 400 k-points, light settings) to 23 s (10 atoms, 216 k-points, spin-polarised, light settings) on 4 vCPUs (AMD EPYC), summing to 2.0 min.", "r²SCAN single point (10 atoms, 256 k-points, spin-polarised, light settings): 13 s on 16 vCPUs (AMD EPYC).", "r²SCAN relaxation (5 atoms, 400 k-points, 5 steps): 15 s on 4 vCPUs (AMD EPYC).", "r²SCAN single point with band energies (5 atoms, 512 k-points, bands at 210 k-points): 23 s on 4 vCPUs (AMD EPYC).", "Together these used 15 vCPU-minutes."]}}